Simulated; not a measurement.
{"formula": "MgCrO4", "space_group": "Cmcm", "property": "point defect", "of": {"defect": "interstitial H"}, "method": {"name": "r²SCAN supercell at one k-point, searched from several starting structures in PBEsol, corrected for its size, and set against HSE06's band edges", "program": "VASP 6.6.1, with our DFT code for the band edges and the permittivity, and pydefect 0.10.1 for the correction", "known_error": "This sort of defect wasn't checked systematically, but donors' levels deeper than 0.1 eV were 0.4 eV from measured ones on average, and anion vacancies' 0.6 eV; formation energies were 0.5 eV off for Schottky and Frenkel pairs, nearly all in halides, and a like calculation of neutral oxygen vacancies was 0.8 eV off."}, "notes": ["Charges from +1 to −1 were calculated, in a supercell of 96 atoms whose images lie 11.0 Å apart. There, at one mean-value k-point, away from Γ, VASP relaxed twelve defect structures with PBEsol, and then, with r²SCAN, the best at each charge that the defect held. A relaxation stops, often at its first step in the second functional, once it is predicted to gain under 4 meV more in the first or 8 meV in the second, and that gain is counted. One that runs out of steps may have up to 50 meV left. The size correction (after Kumagai and Oba) uses a static permittivity of 5.9 to 9.6 by axis.", "Only its likeliest places were calculated, so a lower one may have been missed. Only the nearest neighbours are listed, so longer bonds may be left out. In such a compound of Cr, HSE06's gap may be too wide as well as too narrow, and the levels' depths err with it. The edges' error also passes into the formation energies of charged states, and of those with a shallow or localised carrier.", "The remaining notes are on the crystal's structure and ground state.", "In a chromate or an alkali metal's vanadate, the gap in r²SCAN can be too wide, as four were by 15 to 23% in our tests."], "caution": "Some of these results are doubtful; see the notes after them.", "values": {"host_band_gap_eV": 3.78, "stable_charges": [1, 0], "transition_levels": [{"charges": "+1/0", "above_valence_band_eV": 2.4, "below_conduction_band_eV": 1.39}], "formation_energy_with_fermi_level_at_valence_band_top_eV": {"+1": -1.5, "0": 0.9}, "formation_energy_with_fermi_level_in_mid_gap_eV": 0.39, "growth_for_these_energies": {"chemical_potentials_from_elements_at_0_K_eV": {"H": -1.22}, "in_equilibrium_with": ["solid MgO from the Materials Project", "solid MgCr₂O₄ from the Materials Project", "solid Mg(OH)₂ from the Materials Project"]}, "unpaired_electrons": {"+1": 0, "0": 1}, "capture_of_a_carrier": {"charge_before": 0, "captures": "hole", "zero_phonon_line_eV": 2.4, "relaxation_energy_eV": 0.91, "mean_phonon_energy_meV": 78, "huang_rhys_factor": 11.7, "classical_barrier_to_nonradiative_capture_eV": 0.61, "emission_peak_if_radiative_eV": 1.49, "emission_width_at_300_K_eV": 0.66}}, "structure": {"cell": {"a": 5.485, "b": 8.314, "c": 6.345}, "sites": [["Mg", "4a", 0, 0, 0], ["Cr", "4c", 0, 0.3587, 0.25], ["O", "8f", 0, 0.2467, 0.0438], ["O", "8g", 0.2479, 0.973, 0.25]], "relaxed_in": "r²SCAN", "starting_structure": "a calculated one from the Materials Project"}, "ground_state": {"method": "r²SCAN", "program": "our DFT code", "energy_above_hull_meV_per_atom": 0, "magnetic_order": "none"}, "notes_on_the_results": {"notes": ["Aligned by the mean electrostatic potential, HSE06's valence-band top lies 0.67 eV below r²SCAN's, and its conduction-band bottom 0.46 eV above r²SCAN's, whose gap is 2.65 eV with the supercell's settings. Unless it is said below, a deep level stays put while those edges move, so its depth changes by that edge's shift.", "At a charge of +1, it has 1 O at 1.00 Å. At a charge of 0, with one unpaired electron and 76% of the atoms' spin on one Cr, it has 1 O at 0.99 Å.", "By these energies the crystal can't form from O₂ at 1000 K and 1 bar (−1.10 eV for O), so the growth that needs the least of that gas is taken, whether or not it is the best. From H₂ gas at 1000 K and 1 bar, whatever else that would form, H⁺ costs −2.01 eV with the Fermi level at the valence-band top.", "At a charge of 0 the defect can capture a hole from the valence-band top, which frees 2.40 eV. The atoms then move, by 1.8 amu^½ Å in mass-weighted distance, and give 0.91 eV to phonons, so the emission peaks at 1.49 eV. Of that relaxation, 0.27 eV is the correction for the cell's size, mostly for the ions' polarisation beyond it. The motion and its forces are only those within the cell. By the forces that set off that motion, the phonons' mean energy is 78 meV, and so the Huang–Rhys factor is 12. That makes the band 0.63 eV wide at half its height in the cold, and 0.66 eV at 300 K. The two states' parabolas cross 0.61 eV up, which is the classical barrier to capture without light. Any error in HSE06's gap passes into these energies. Stiff modes rule the phonons' mean energy, so the Huang–Rhys factor is a lower bound. The hole is taken from its band's edge, though by this method it first traps itself in this crystal, by perhaps 0.25 eV, which would lower the zero-phonon line by as much. In our tests in GaN, this method's emission peaks were 0.15 to 0.9 eV too low.", "These numbers aren't settled, and are only for information. With the Fermi level at the valence-band top, the formation energy came out at 5.79 eV at a charge of −1.", "Steam and hydrogen's other gaseous compounds are counted only as solids at 0 K, so in a crystal that hydrogen reduces easily the true formation energy is higher. With the Fermi level less than 1.50 eV above the valence-band top its energy is below zero, so it would form until it had pushed the Fermi level back."]}, "run_times": {"this_property": ["Our DFT code, r²SCAN single point (12 atoms, 60 k-points): 5 s on 4 vCPUs (AMD EPYC).", "Our DFT code, HSE06 single point with band energies (12 atoms, 84 k-points, bands at 1 k-point): 33 s on 16 vCPUs (AMD EPYC).", "Our DFT code, r²SCAN single point with band energies (12 atoms, 180 k-points, bands at 4 k-points): 7 s on 4 vCPUs (AMD EPYC).", "Our DFT code, r²SCAN DFPT Γ-point phonons, permittivity and Born charges with their ground state (12 atoms, 128 k-points, further k-points of its own for the field's response): 27 s on 16 vCPUs (AMD EPYC).", "pydefect, finite-size charge corrections, 15 runs: 2 to 3 s each on 4 vCPUs, summing to 31 s.", "Its runs, timed or not, include those on the perfect crystal, and any on an element, but not those behind its hull of competing phases."]}}